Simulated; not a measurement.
{"material": "amorphous Mg₃₈Si₃₅Sc₂₇ oxide", "family": "silicate, aluminate and oxynitride glasses", "design": {"Al": 0, "Mg": 38, "Sr": 0, "La": 0, "Y": 0, "Sc": 27, "Ta": 0, "Ti": 0, "nitrogen": 0}, "nominal_atomic_percent": {"Mg": 15.29, "Si": 14.09, "Sc": 10.87, "O": 59.76}, "method": "A learned potential (a NEP fitted to r²SCAN) cooled 16 melts of about 400 atoms from 3756 K at 7 K/ps in LAMMPS. Anions were kept from pairing in the melts, and any percentage of N in the name is of the anions. The densities and neighbours are the potential's, at 300 K, over the 16 that stayed amorphous. The mean coordination counts the anions around a cation, which lie within 2.7 Å of Mg, 2.75 Å of Sc and 2.1 Å of Si. The neighbours are counted in the same way. The rest are means over small cells, which the potential quenched faster. r²SCAN in the DFT code relaxed the atoms without spin, in a cell whose volume the potential had set, and HSE06 was run on the result. A gap lies between a cell's highest filled and lowest empty levels at Γ, so tail and defect states count. The formation energy is from the elements' crystals and O₂ and N₂ molecules, with no correction. The quench is many orders of magnitude faster than any real melt's, and the glass has no hydrogen or pores, so a deposited film may be denser or lighter. This composition may crystallise or unmix when it is really melted.", "check_against_measurements": {"summary": "This method's density was compared with 56 measurements on bulk silicate, aluminate and oxynitride glasses, of which 23 were new after the potential's last refit. It was 4% low on average and 11% low at worst, in the only glass with Ta, and a change between two glasses was off by 3.7% (root mean square). Only one glass had Ti, and every one with nitrogen also had Mg, Sr, Sc, Y or La. The number density is the same quantity over the known mean mass, so it has the same errors. No deposited film was compared, and nor was any gap, formation energy or coordination number.", "properties": {"density": {"bar": "met", "least_change_taken_as_resolved": "8%"}, "number density": {"bar": "met", "least_change_taken_as_resolved": "8%"}}}, "density_g_per_cm3": {"mean": 2.997, "standard_error": 0.008}, "atoms_per_nm3": {"mean": 81.583, "standard_error": 0.22}, "mean_coordination": {"mean": 4.839, "standard_error": 0.013}, "formation_energy_ev_per_atom": {"mean": -3.129, "standard_error": 0.006}, "r2scan_gap_ev": {"mean": 4.281, "standard_error": 0.143}, "hse06_gap_ev": {"mean": 5.398, "standard_error": 0.122}, "each_glass_density_g_per_cm3": [3.0, 3.015, 3.011, 2.995, 3.057, 3.022, 2.944, 2.953, 2.998, 2.967, 3.028, 3.008, 2.947, 3.031, 3.006, 2.969], "neighbours": {"Mg": {"O": {"number": 4.933, "distance_angstrom": 2.095}}, "Sc": {"O": {"number": 5.789, "distance_angstrom": 2.157}}, "Si": {"O": {"number": 4.002, "distance_angstrom": 1.637}}}, "small_cells": {"asked": 6, "relaxed": 6, "with_hse06": 6, "whose_relaxation_ended_early": 0, "with_crystalline_order": 0}, "run_times": ["a learned potential's quench at 7 K/ps in LAMMPS, 4 melts to a run, 4 runs (398 to 400 atoms): 3,752 to 4,596 s each on 4 vCPUs (AMD EPYC).", "a learned potential's quench of 6 small cells in LAMMPS (77 atoms): 221 s on 4 vCPUs (AMD EPYC).", "r²SCAN relaxation, 6 runs (77 to 82 atoms): 38 to 66 s each on 16 vCPUs (Intel Xeon).", "r²SCAN single point, 6 runs (77 to 82 atoms): 7 to 13 s each on 16 vCPUs (Intel Xeon).", "HSE06 single point, 6 runs (77 to 82 atoms): 18 to 30 s each on 16 vCPUs (Intel Xeon)."]}